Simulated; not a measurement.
{"formula": "InAs", "space_group": "F-43m", "property": "the elastic constants, and the bulk, shear and Young's moduli", "method": {"name": "small strains, starting from the crystal as relaxed in MS2", "program": "VASP 6.6.1", "run_in": "MS2", "as_run": ["VASP strained the relaxed crystal, in MS2."], "in_general": "The cell is strained slightly along each independent direction, its atoms are relaxed, and the elastic constants are read from the stresses, in the ground state's own method and magnetic order. The moduli are Hill's means for a dense polycrystal at 0 K. They say how a perfect crystal gives at first, and nothing of when it yields or breaks. Our DFT code, VASP or ABINIT gives the forces and stresses, and our own scripts fit the constants to them. Outside our DFT code they also relax the atoms, and they correct VASP's stress for its cutoff."}, "notes": ["VASP strained the relaxed crystal, in MS2."], "values": {"bulk_modulus_in_GPa": 56, "shear_modulus_in_GPa": 27, "Young's_modulus_in_GPa": 71}, "structure": {"cell": {"a": 6.095}, "sites": [["In", "4a", 0, 0, 0], ["As", "4c", 0.25, 0.25, 0.25]], "relaxed_in": "MS2", "starting_structure": "a measured one from the Crystallography Open Database"}, "notes_on_the_results": {"notes": ["Elastic constants in GPa (atoms relaxed under strains of about 2%): C₁₁ = 79.4, C₁₂ = 44.2, C₄₄ = 36.8.", "A polycrystal, by Hill's mean: bulk modulus 56.0 GPa, shear modulus 27.4 GPa, Young's modulus 70.6 GPa, Poisson's ratio 0.29."]}, "run_times": {"this_calculation": ["The learned potential PET-OMat, finite-difference Hessian to precondition DFT's relaxation, 2 runs (2 atoms): 11 s each on 4 vCPUs (AMD EPYC).", "VASP, MS2 relaxation in a fixed cell for the elastic constants, 2 runs (2 atoms, 19×19×19 k-mesh, 3 steps): 7.3 to 10 min each on 16 vCPUs.", "Together these used 4.7 vCPU-hours."]}}